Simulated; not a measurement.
{"formula": "Zr5Zn4In", "space_group": "P4/mmm", "property": "electric field gradients and quadrupole couplings", "method": {"name": "r²SCAN", "program": "dft", "known_error": "In our tests on 74 crystals, 83 quadrupole couplings of various elements lay typically 10% from the measured ones, and within 25% four times in five, though small ones can be far off."}, "notes": ["The gradients are for atoms at rest. Vzz is the tensor's principal value of largest size. A coupling is the size of eQVzz/h, for the isotope's tabulated quadrupole moment Q (Stone, IAEA, INDC(NDS)-0833, 2021). A site's number counts its element's sites in the structure's order.", "Spin–orbit coupling is left out, which can move the gradients at and beside In. In our tests it moved some heavy elements' by next to nothing, and Bi's in Bi₂Se₃ by over half."], "structure": {"cell": {"a": 3.277, "c": 17.773}, "sites": [["Zr", "1a", 0, 0, 0], ["Zr", "2g", 0, 0, 0.1904], ["Zr", "2g", 0, 0, 0.3843], ["Zn", "2h", 0.5, 0.5, 0.095], ["Zn", "2h", 0.5, 0.5, 0.2854], ["In", "1d", 0.5, 0.5, 0.5]], "relaxed_in": "r²SCAN", "starting_structure": "a calculated one from the Alexandria database"}, "values": {"sites": {"Zr1": {"Vzz_1e21_V_per_m2": 0.35, "asymmetry": 0.0, "isotope": "91Zr", "quadrupole_coupling_size_MHz": 1.47, "highest_NQR_line_MHz": 0.441}, "Zr2": {"Vzz_1e21_V_per_m2": 0.19, "asymmetry": 0.0, "isotope": "91Zr", "quadrupole_coupling_size_MHz": 0.803, "highest_NQR_line_MHz": 0.241}, "Zr3": {"Vzz_1e21_V_per_m2": 2.72, "asymmetry": 0.0, "isotope": "91Zr", "quadrupole_coupling_size_MHz": 11.6, "highest_NQR_line_MHz": 3.47}, "Zn1": {"Vzz_1e21_V_per_m2": 0.45, "asymmetry": 0.0, "isotope": "67Zn", "quadrupole_coupling_size_MHz": 1.33, "highest_NQR_line_MHz": 0.398}, "Zn2": {"Vzz_1e21_V_per_m2": 0.17, "asymmetry": 0.0, "isotope": "67Zn", "quadrupole_coupling_size_MHz": 0.488, "highest_NQR_line_MHz": 0.146}, "In": {"Vzz_1e21_V_per_m2": -8.54, "asymmetry": 0.0, "Vzz_axis": "along c", "isotope": "115In", "quadrupole_coupling_size_MHz": 159, "highest_NQR_line_MHz": 26.6}}}, "ground_state": {"method": "r²SCAN", "program": "dft", "energy_above_hull_meV_per_atom": 28, "magnetic_order": "none"}, "notes_on_the_results": {"notes": ["By Löwdin's projections, In's p orbital along the axis of Vzz holds 0.95 electrons, and the two across it 0.78 each on average. These counts move charge from anions to cations, so they compare only between sites with like neighbours, and to about 0.03 electron. In our tests an imbalance of under 0.2 electron followed the gradient poorly.", "At Zr1, Zr2, Zr3, Zn1 and Zn2, a coarser mesh of k-points may change the gradient by up to a quarter, or by 0.04 × 10²¹ V/m² where it is small."]}, "run_times": {"this_property": ["r²SCAN single point with electric field gradients (10 atoms, 2,028 k-points): 17 s on 16 vCPUs (AMD EPYC).", "r²SCAN single point with electric field gradients (10 atoms, 968 k-points): 37 s on 4 vCPUs (AMD EPYC).", "r²SCAN single point (10 atoms, 484 k-points): 25 s on 4 vCPUs (AMD EPYC).", "Together these used 8.7 vCPU-minutes."]}}